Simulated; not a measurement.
{"formula": "C14H24Cu2O22", "space_group": "P-1", "property": "orbital make-up of the electronic states", "method": {"name": "r²SCAN+rVV10, with Löwdin's projections of the states", "program": "our DFT code", "known_error": "In our tests on 61 crystals, our DFT code and VASP agreed within 0.05 eV on a centre and 1 point on a share nine times in ten, but another choice of orbitals often changes a share by 10 to 60% of itself, and typically moves a centre by 0.1 eV, or by 0.3 for an early metal's d and 0.7 for a metal's p."}, "notes": ["Our DFT code projects the states on free atoms' orbitals, made orthogonal by Löwdin's method, and our own script averages over energy, so counts and shares are approximate.", "A shell's centre is the mean energy of the middle 80% of its filled states, over all its element's atoms, and its marks are the means around their 10% and 90% points. Its count includes its share of the bonds, so a formally empty shell has one too.", "Energies are from the valence-band top, and states are counted down to −12 eV. A shell may have gaps between its marks, so its centre is a mean and needn't be a level. Weight in a distant band can pull a mark far out, and the centre too.", "The shares of the highest filled and the lowest empty state are means over any states that are degenerate with them. Those within 0.3 eV can differ, since a flatter band nearby can outweigh that state.", "The rest of the states lies in shells that aren't named, such as most elements' outer s, or in no orbital, as between the atoms. Most metals' empty p shells aren't projected on, so their neighbours' counts and shares take in part of that weight.", "The remaining notes are on the crystal's structure and ground state.", "r²SCAN binds monovalent Cu in oxides too weakly against divalent Cu and the metal, by about 0.1 eV for each Cu atom in our test against measurement. So it makes Cu₂O unstable against CuO and Cu, though the real one is stable.", "Without a U, the gap in r²SCAN+rVV10 of a compound with moments on an open d shell can be several times too narrow.", "r²SCAN+rVV10 can choose the wrong magnetic order, or give one to a crystal that really has none."], "caution": "Some of these results are doubtful; see the notes after them.", "structure": {"cell": {"a": 7.671, "b": 8.636, "c": 9.347, "alpha": 61.74, "beta": 81.61, "gamma": 67.48}, "sites": [["Cu", "2i", 0.1681, 0.1088, 0.3453], ["H", "2i", 0.0078, 0.3512, 0.7887], ["H", "2i", 0.0984, 0.6391, 0.845], ["H", "2i", 0.1332, 0.6172, 0.6802], ["H", "2i", 0.2704, 0.4208, 0.5838], ["H", "2i", 0.3014, 0.6061, 0.4569], ["H", "2i", 0.3356, 0.6581, 0.9055], ["H", "2i", 0.3599, 0.9278, 0.8973], ["H", "2i", 0.4098, 0.819, 0.5593], ["H", "2i", 0.4425, 0.4293, 0.2338], ["H", "2i", 0.4459, 0.6993, 0.1638], ["H", "2i", 0.4334, 0.2708, 0.2009], ["H", "2i", 0.5071, 0.8706, 0.3935], ["C", "2i", 0.008, 0.7824, 0.1266], ["C", "2i", 0.0576, 0.0666, 0.8114], ["C", "2i", 0.1288, 0.1237, 0.6402], ["C", "2i", 0.1474, 0.0861, 0.0145], ["C", "2i", 0.2056, 0.7512, 0.0637], ["C", "2i", 0.2199, 0.9412, 0.9455], ["C", "2i", 0.2896, 0.1688, 0.016], ["O", "2i", 0.0353, 0.6479, 0.756], ["O", "2i", 0.0751, 0.0659, 0.5589], ["O", "2i", 0.0763, 0.0169, 0.1716], ["O", "2i", 0.2367, 0.6373, 0.9866], ["O", "2i", 0.2368, 0.2136, 0.5939], ["O", "2i", 0.2841, 0.5342, 0.571], ["O", "2i", 0.3081, 0.1794, 0.1443], ["O", "2i", 0.3351, 0.6582, 0.1983], ["O", "2i", 0.379, 0.2205, 0.8918], ["O", "2i", 0.3839, 0.8751, 0.4408], ["O", "2i", 0.4825, 0.698, 0.7556]], "relaxed_in": "r²SCAN+rVV10", "starting_structure": "a measured one from the Crystallography Open Database"}, "values": {"filled_shells": {"Cu 3d": {"electrons_per_atom": 9.2, "centre_eV": -1.67, "lower_mark_eV": -4.3, "upper_mark_eV": -0.4}, "H 1s": {"electrons_per_atom": 0.4, "centre_eV": -7.02, "lower_mark_eV": -9.0, "upper_mark_eV": -3.4}, "C 2p": {"electrons_per_atom": 2.3, "centre_eV": -5.64, "lower_mark_eV": -10.1, "upper_mark_eV": -1.5}, "O 2p": {"electrons_per_atom": 4.8, "centre_eV": -4.09, "lower_mark_eV": -8.2, "upper_mark_eV": -1.1}}, "shares_within_0.3_eV_of_the_valence_band_top_percent": {"O 2p": 46, "Cu 3d": 45, "C 2p": 5, "the rest": 4}, "shares_within_0.3_eV_of_the_conduction_band_bottom_percent": {"Cu 3d": 66, "O 2p": 27, "C 2p": 1, "the rest": 5}, "shares_of_the_highest_filled_state_percent": {"O 2p": 57, "Cu 3d": 32, "C 2p": 7, "the rest": 4}, "shares_of_the_lowest_empty_state_percent": {"Cu 3d": 67, "O 2p": 26, "C 2p": 1, "the rest": 5}, "other_spins_edge_below_the_valence_band_top_eV": 0.16, "other_spins_edge_above_the_conduction_band_bottom_eV": 2.6, "top_and_bottom_have_opposite_spins": true}, "ground_state": {"method": "r²SCAN+rVV10", "program": "our DFT code", "energy_above_hull_meV_per_atom": 133, "magnetic_order": "ferromagnetic", "kind_of_order_is_decided_in_this_method": false}, "notes_on_the_results": {"notes": ["What a shell has below the lowest energy that is counted, as in the 2s bands of N, O and F, is left out, so its count can be short. That limit may run through a band here, so the marks and centres of C 2p may depend on it.", "The remaining notes are on the crystal's structure and ground state.", "The magnetic order is undecided, since the lowest states are too close to rank with confidence.", "The gap depends on the order: in r²SCAN+rVV10 and on the same k-points, another state, with opposed spins and no net moment, has a gap that is 0.07 eV wider."]}, "run_times": {"this_property": ["Our DFT code, r²SCAN+rVV10 single point with density of states (62 atoms, 48 k-points, 448-point k-mesh for the density of states, spin-polarised): 5.0 min on 16 vCPUs (AMD EPYC)."]}}